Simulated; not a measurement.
{"formula": "AgInTeSe", "space_group": "Cc", "property": "point defect", "of": {"defect": "In on Ag's site"}, "method": {"name": "r²SCAN+rVV10 supercell at one k-point, searched from several starting structures in PBEsol, corrected for its size, and set against HSE06's band edges", "program": "VASP 6.6.1, with our DFT code for the band edges and the permittivity, and pydefect 0.10.1 for the correction"}, "notes": ["Charges from +2 to 0 were calculated, in a supercell of 48 atoms whose images lie 11.7 Å apart. There, at one mean-value k-point, away from Γ, VASP relaxed twelve defect structures with PBEsol, and then, with r²SCAN+rVV10, the best at each charge that the defect held. A relaxation stops, often at its first step in the second functional, once it is predicted to gain under 4 meV more in the first or 8 meV in the second, and that gain is counted. One that runs out of steps may have up to 50 meV left. The size correction (after Kumagai and Oba) uses a static permittivity of 10.3 to 11.2 by axis, from our DFT code's perturbation theory with r²SCAN. That functional gives this crystal a direct gap of only 0.48 eV, so the permittivity is a rough one, from a coarse k-mesh that avoids the points of high symmetry.", "Only the nearest neighbours are listed, so longer bonds may be left out.", "The remaining notes are on the crystal's structure and ground state.", "r²SCAN+rVV10 puts Cu's and Ag's filled d levels too high, so such a compound's gap is typically 0.6 to 1.1 eV too narrow, and can close.", "With spin–orbit coupling a gap in r²SCAN+rVV10 is usually too narrow, so it needn't be nearer the real one than the gap without."], "caution": "Some of these results are doubtful; see the notes after them.", "structure": {"cell": {"a": 8.888, "b": 8.899, "c": 7.527, "beta": 125.23}, "sites": [["Ag", "4a", 0, 0.1396, 0], ["In", "4a", 0.0198, 0.383, 0.4984], ["Te", "4a", 0.135, 0.1214, 0.7482], ["Se", "4a", 0.1362, 0.3796, 0.2495]], "relaxed_in": "r²SCAN+rVV10", "starting_structure": "a calculated one from the Open Quantum Materials Database"}, "values": {"host_band_gap_eV": 0.92, "stable_charges": [2, 1, 0], "further_charges_may_be_stable": true, "transition_levels": [{"charges": "+2/+1", "above_valence_band_eV": 0.88, "below_conduction_band_eV": 0.04, "kind": "shallow donor"}, {"charges": "+1/0", "above_valence_band_eV": 0.89, "below_conduction_band_eV": 0.04}], "formation_energy_with_fermi_level_at_valence_band_top_eV": {"+2": -0.3, "+1": 0.58, "0": 1.46}, "formation_energy_with_fermi_level_in_mid_gap_eV": 0.62, "growth_for_these_energies": {"favours_the_defect": "most", "chemical_potentials_from_elements_at_0_K_eV": {"In": -0.81, "Ag": 0.0}, "in_equilibrium_with": ["the phases into which the crystal would decompose, in its place", "elemental Ag", "solid Ag₂Te from the Materials Project", "solid AgInTe₂ from the Materials Project"]}, "opposite_growth": {"chemical_potentials_from_elements_at_0_K_eV": {"In": -1.18, "Ag": -0.12}, "in_equilibrium_with": ["the phases into which the crystal would decompose, in its place", "elemental Te", "solid Ag₂Te from the Materials Project", "solid AgInTe₂ from the Materials Project"], "adds_to_formation_energy_eV": 0.24}}, "ground_state": {"method": "r²SCAN+rVV10", "program": "our DFT code", "energy_above_hull_meV_per_atom": 7, "magnetic_order": "none"}, "notes_on_the_results": {"notes": ["Aligned by the mean electrostatic potential, HSE06's valence-band top lies 0.29 eV below r²SCAN+rVV10's, and its conduction-band bottom 0.20 eV above r²SCAN+rVV10's, whose gap is 0.43 eV with the supercell's settings. These values leave out spin–orbit coupling, which narrows the ground state's gap by 0.10 eV. Unless it is said below, a deep level stays put while those edges move, so its depth changes by that edge's shift.", "The level (+2/+1) is shallow: no deeper state of its electron was found by a search that began in PBEsol, and a hydrogen-like model with a calculated band mass of 0.09 free-electron masses binds it by roughly 0.043 eV.", "At a charge of +2, it has 2 Se at 2.63 Å and 2 Te at 2.79 Å, where Ag had 2 Se at 2.64 Å and 2 Te at 2.78 Å. At a charge of 0, it has 2 Se at 2.90 to 2.94 Å, 2 Te at 3.05 to 3.47 Å and 2 In at 3.41 to 3.50 Å, where Ag had 2 Se at 2.64 Å and 2 Te at 2.78 Å, and lies 1.1 Å off the site.", "These energies put the crystal 7 meV per atom above its competing phases of other formulas, which is within the functional's error, so it is taken as level with them, which narrows the chemical potentials' range or fixes them.", "No run was made at a negative charge, since the search stops where PBEsol shows no level of the defect's own for more electrons, so such a state isn't ruled out.", "With the Fermi level less than 0.15 eV above the valence-band top its energy is below zero, so it would form until it had pushed the Fermi level back."], "on_the_method": {"known_error": "This sort of defect wasn't checked systematically, but donors' levels deeper than 0.1 eV were 0.4 eV from measured ones on average, and anion vacancies' 0.6 eV; formation energies were 0.5 eV off for Schottky and Frenkel pairs, nearly all in halides, and a like calculation of neutral oxygen vacancies was 0.8 eV off."}}, "run_times": {"this_property": ["Our DFT code, r²SCAN single point, 2 runs (8 atoms): 12 s (36 k-points) and 30 s (180 k-points) on 4 vCPUs (AMD EPYC).", "Our DFT code, r²SCAN single point with band energies (8 atoms, 100 k-points, bands at 146 k-points): 18 s on 16 vCPUs (AMD EPYC).", "Our DFT code, r²SCAN single point with band energies (8 atoms, 100 k-points, bands at 5 k-points): 19 s on 4 vCPUs (AMD EPYC).", "Our DFT code, HSE06 single point with band energies (8 atoms, 75 k-points, bands at 1 k-point): 2.7 min on 16 vCPUs (AMD EPYC).", "Our DFT code, HSE06 single point (8 atoms, 75 k-points): 2.3 min on 16 vCPUs (AMD EPYC).", "Our DFT code, r²SCAN single point with band energies (8 atoms, 75 k-points, bands at 4 k-points): 14 s on 4 vCPUs (AMD EPYC).", "Our DFT code, r²SCAN DFPT permittivity and Born charges with their ground state (8 atoms, 32 k-points): 2.3 min on 16 vCPUs (AMD EPYC).", "Our DFT code, r²SCAN DFPT Γ-point phonons with their ground state (8 atoms, 32 k-points): 12 min on 16 vCPUs (AMD EPYC).", "pydefect, finite-size charge corrections, 14 runs: 2 s each on 4 vCPUs, summing to 28 s.", "Its runs, timed or not, include those on the perfect crystal, and any on an element, but not those behind its hull of competing phases."]}}